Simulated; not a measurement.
{"formula": "YCuO2", "space_group": "R-3m", "property": "vacancy", "of": {"defect": "O vacancy", "charge": 0}, "method": {"name": "r²SCAN supercell, relaxed in a fixed cell", "program": "dft", "known_error": "In 25 pure metals the vacancy's energy was 0.3 eV from the measured one on average and up to 1.1 eV off, and O's in twelve oxides 0.8 eV and up to 1.9; no alloy or metallic compound was checked, and of magnetic compounds only two oxides, whose O vacancies were 0.3 and 0.9 eV too high."}, "notes": ["It is in a supercell of 60 atoms that repeats every 10.5 Å.", "In the compound the chemical potential of O is at most its element's, and wherever it is lower, the vacancy costs less by as much.", "Only the neutral defect was calculated, though in a crystal with a gap a charged one may cost less.", "The remaining notes are on the crystal's structure and ground state.", "r²SCAN binds monovalent Cu in oxides too weakly against divalent Cu and the metal, by about 0.1 eV for each Cu atom in our test against measurement. So it makes Cu₂O unstable against CuO and Cu, though the real one is stable.", "r²SCAN puts Cu's and Ag's filled d levels too high, so such a compound's gap is typically 0.8 to 1.5 eV too narrow, and can close."], "structure": {"cell": {"a": 3.533, "c": 17}, "sites": [["Y", "3a", 0, 0, 0], ["Cu", "3b", 0, 0, 0.5], ["O", "6c", 0, 0, 0.3936]], "relaxed_in": "r²SCAN", "starting_structure": "a calculated one from the Materials Project"}, "values": {"formation_energy_with_its_atom_put_in_its_element_eV": 5.58, "the_same_with_no_atom_moved_eV": 6.02, "element_as": "O₂ molecules", "change_of_net_moment_muB": 0.0}, "ground_state": {"method": "r²SCAN", "program": "dft", "energy_above_hull_meV_per_atom": 21, "magnetic_order": "none"}, "notes_on_the_results": {"notes": ["Relaxing moves the nearest atom, Cu, by 0.31 Å inwards.", "The crystal's gap in r²SCAN is 2.92 eV, and the vacancy leaves 2.0 electrons in it, about 0.5 eV above the valence band. Further filled levels lie up to about 0.1 eV above the valence band.", "A learned potential (PET-OMat) gave DFT its first guess, and found no other low minimum by pushing the atoms around this vacancy. From the undistorted crystal, DFT reached the same energy."]}, "run_times": {"this_property": ["The learned potential PET-OMat, relaxations of a supercell with a vacancy (59 atoms, 1 defect position): 41 s on 16 vCPUs (AMD EPYC).", "r²SCAN relaxation in a fixed cell, 3 runs (8 k-points): from 32 s (60 atoms, 5 steps) to 39 s (59 atoms, 5 steps) on 16 vCPUs (AMD EPYC), summing to 1.8 min.", "r²SCAN single point, 6 runs (59 atoms): from 29 s (8 k-points) to 53 s (3×3×3 k-mesh) on 16 vCPUs (AMD EPYC), summing to 4.1 min.", "r²SCAN single point, 2 runs (4 atoms): 7 s (120 k-points) and 12 s (405 k-points) on 4 vCPUs (AMD EPYC).", "Together these used 1.8 vCPU-hours.", "Its runs, timed or not, include those on the perfect crystal, but not any shared ones behind its element's energy."]}}